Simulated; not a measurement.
{"formula": "HgAl2Te4", "space_group": "I-4", "property": "surface energy and band edges", "of": {"face": "(1 1 0)", "terminations": ["half a plane of Te, with Al at 0.13 Å beneath it as cut", "half a plane of Te, with Te at 1.96 Å and HgAl at 2.06 Å beneath it as cut"]}, "method": {"name": "r²SCAN+rVV10 on a slab, with HSE06 for the band edges that are marked so", "program": "dft", "known_error": "We haven't tested such a face's values against measurement."}, "notes": ["The surface stress is rough: in our test on one face of a metal, it went from 0.8 to 1.9 N/m with the mesh and the thickness.", "The cut leaves half of one plane on each side, and a face that ends in a whole plane can have very different values.", "The cut breaks 3.9 Al–Te (2.63 to 2.64 Å) and 2.9 Hg–Te (2.83 Å) bonds per nm², for the two new faces together.", "The slab's two sides differ, so its energy and stress are their means, and any pair of numbers is in the order of the terminations.", "The slab is bare and stoichiometric. A learned potential (PET-OMat) chose its cut and starting positions, from which r²SCAN+rVV10 relaxed it, with its middle held. A reconstruction may have been missed.", "The remaining notes are on the crystal's structure and ground state.", "The gap in r²SCAN+rVV10 is typically 20 to 30% too narrow, by our tests.", "With spin–orbit coupling a gap in r²SCAN+rVV10 is usually too narrow, so it needn't be nearer the real one than the gap without."], "caution": "Some of these results are doubtful; see the notes after them.", "values": {"mean_surface_energy_J_per_m2": 0.64, "ionisation_energy_eV": null, "electron_affinity_eV": null, "mean_tensile_surface_stress_averaged_over_directions_N_per_m": 0.4, "outer_atoms_move_out_from_slab_middle_A": [{"Te": -0.06}, {"Te": -0.41}]}, "structure": {"cell": {"a": 6.176, "c": 11.795}, "sites": [["Hg", "2a", 0, 0, 0], ["Al", "2b", 0, 0, 0.5], ["Al", "2c", 0, 0.5, 0.25], ["Te", "8g", 0.2243, 0.2465, 0.6386]], "relaxed_in": "r²SCAN+rVV10", "starting_structure": "a calculated one from the Materials Project", "slab": {"atoms": 84, "thickness_A": 26.2, "surface_cell": {"a": 7.34, "b": 14.37, "gamma": 102.3}}}, "ground_state": {"method": "r²SCAN+rVV10", "program": "dft", "energy_above_hull_meV_per_atom": 0, "magnetic_order": "none"}, "notes_on_the_results": {"notes": ["Once relaxed, the slab seems to have an electric field inside, which tilts its levels from one face to the other. So its levels are unreliable, and aren't given as values.", "Relaxing forms new Al–Te bonds of 2.62 Å in place of severed ones.", "It moves Al atoms by up to 2.5 Å, so the values are of a face that has rearranged, and may no longer end as it was cut.", "The slab has no gap, because its faces have states of their own or charge passes between them. Moments or a larger reconstruction could open a gap and lower the energy.", "The values leave out spin–orbit coupling, which takes the crystal's gap from 1.53 to 1.27 eV, and can move both band edges.", "Another cut of this face, which the learned potential puts about as low or lower, wasn't calculated to the end or failed a check."]}, "run_times": {"this_property": ["The learned potential PET-OMat, first guess at the structure, which DFT may not use (7 atoms): 13 s on 4 vCPUs (Intel Xeon).", "The learned potential PET-OMat, screening and relaxations of candidate slabs, 4 runs (at most 128 atoms): from 52 s (1 face) to 4.8 min (13 faces) on 16 vCPUs (AMD EPYC), summing to 8.6 min.", "r²SCAN+rVV10 single point, 11 runs: from 8 s (7 atoms, 60 k-points) to 8.5 min (14 atoms, 539 k-points) on 4 vCPUs, summing to 19 min.", "r²SCAN+rVV10 single point, 15 runs: from 11 s (14 atoms, 36 k-points) to 6.2 min (84 atoms, 32 k-points, cell with vacuum) on 16 vCPUs, summing to 26 min.", "r²SCAN+rVV10 single point (28 atoms, 72 k-points, cell with vacuum): 7 s on one H100 GPU.", "r²SCAN+rVV10 single point, 2 runs (7 atoms): 4 s (64 k-points) and 71 s (960 k-points) on 4 vCPUs.", "r²SCAN+rVV10 relaxation in a fixed cell, 7 runs (cell with vacuum): from 29 s (28 atoms, 6 k-points, 5 steps) to 6.5 min (84 atoms, 15 k-points, 8 steps) on 16 vCPUs (AMD EPYC), summing to 17 min.", "HSE06 single point with band energies (7 atoms, 4×4×4 k-mesh, bands at 2 k-points): 25 s on 16 vCPUs (AMD EPYC).", "r²SCAN+rVV10 single point with band energies, 2 runs (7 atoms, bands at 1 k-point): 3 s (32 k-points) and 7 s (4×4×4 k-mesh) on 4 vCPUs (AMD EPYC).", "r²SCAN+rVV10 single point with band energies, 2 runs (cell with vacuum): 69 s (42 atoms, 8 k-points, bands at 14 k-points) and 1.9 min (56 atoms, 16 k-points, bands at 20 k-points) on 16 vCPUs (AMD EPYC).", "HSE06 single point, 3 runs (cell with vacuum): from 47 s (28 atoms, 4 k-points) to 8.4 min (56 atoms, 6 k-points) on 16 vCPUs (AMD EPYC), summing to 11 min.", "Together these used 19 vCPU-hours and 7 s of an H100.", "These runs were for 6 cuts of its faces together."]}}